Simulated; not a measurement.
{"formula": "ZnCoAs2O7", "space_group": "P2_1/c", "property": "relaxed structure and formation energy", "method": {"name": "r²SCAN+U (U = 2.3 eV on Co)", "program": "dft", "known_error": "On oxides and halides with a U in our tests, it missed measured formation enthalpies by 0.03 eV per atom and volumes by 1% on average. Its competing phases and elements may have used any of our builds. Put on one zero, their energies agreed within 0.13 meV per atom in nine of ten, but about one magnetic run in fifty ended in another state."}, "notes": ["The hull is built from a list of measured and predicted phases of these elements, in the same method. Most of those were relaxed by a learned potential and then loosely by DFT, which in a few left the potential's cell as it was.", "The energies of the metals with a U, and of O₂, F₂ and Cl₂, each have a shift that is fitted to measured formation enthalpies.", "A label such as As1 counts that element's sites, in the structure's order.", "The formation energy is relative to hcp Zn, Co's fitted energy, black As (not its usual form) and O₂'s fitted energy.", "In our tests on oxides, the gap in r²SCAN with a U missed measured ones by 0.5 eV on average, and was about as often too wide as too narrow.", "r²SCAN+U can choose the wrong magnetic order, or give one to a crystal that really has none."], "caution": "Some of these results are doubtful; see the notes after them.", "structure": {"cell": {"a": 7.208, "b": 8.535, "c": 9.576, "beta": 114.49}, "sites": [["Zn", "4e", 0.2312, 0.0676, 0.1157], ["Co", "4e", 0.3047, 0.0568, 0.6706], ["As", "4e", 0.0468, 0.7384, 0.7309], ["As", "4e", 0.48, 0.7314, 0.0366], ["O", "4e", 0.0208, 0.5926, 0.6064], ["O", "4e", 0.0928, 0.59, 0.1723], ["O", "4e", 0.1486, 0.2437, 0.7168], ["O", "4e", 0.2436, 0.6735, 0.9007], ["O", "4e", 0.3615, 0.2418, 0.5518], ["O", "4e", 0.4569, 0.5977, 0.6146], ["O", "4e", 0.4786, 0.0794, 0.3428]], "relaxed_in": "r²SCAN+U (U = 2.3 eV on Co)", "before_relaxation": {"source": "a calculated one from the Materials Project", "space_group": "P2_1/c", "cell": {"a": 7.351, "b": 8.757, "c": 9.664, "beta": 114.09}, "sites": [["Zn", "4e", 0.2191, 0.0803, 0.1109], ["Co", "4e", 0.3168, 0.0595, 0.6884], ["As", "4e", 0.0689, 0.7313, 0.7444], ["As", "4e", 0.4893, 0.7208, 0.042], ["O", "4e", 0.0366, 0.5988, 0.6049], ["O", "4e", 0.1354, 0.5935, 0.2112], ["O", "4e", 0.1356, 0.2372, 0.7131], ["O", "4e", 0.251, 0.6522, 0.9158], ["O", "4e", 0.3559, 0.2265, 0.5526], ["O", "4e", 0.4598, 0.6038, 0.6088], ["O", "4e", 0.4609, 0.0778, 0.3269]]}}, "values": {"formation_energy_eV_per_atom": -1.494, "energy_above_hull_meV_per_atom": 17, "band_gap_eV": 2.57, "gap_is_direct": false, "least_direct_gap_eV": 2.61, "density_g_per_cm3": 4.78, "volume_Å3_per_atom": 12.19, "magnetic_order": "antiferromagnetic", "kind_of_order_is_decided_in_this_method": true, "net_moment_μB_per_formula_unit": 0.0, "dimensions_of_bonding": 3, "is_polar": false, "nearest_neighbours_Å": {"As–O": 1.65, "Co–O": 1.98, "Zn–O": 2.02}, "neighbours": {"Zn": "6 O at 2.02 to 2.17 Å", "Co": "5 O at 1.98 to 2.10 Å", "As1 and As2": "4 O at 1.65 to 1.75 Å [AsO₄ tetrahedron, angles 98 to 115°]", "O1": "1 As at 1.68 Å and 2 Zn at 2.02 and 2.16 Å", "O2": "1 As at 1.65 Å and 1 Co at 1.98 Å (As–O–Co 146°)", "O3, O5, O6 and O7": "1 As at 1.68 Å, 1 Zn at 2.09 to 2.17 Å and 1 Co at 1.99 to 2.10 Å", "O4": "2 As at 1.73 and 1.75 Å (141° apart)"}, "shortest_distances_of_other_pairs_Å": {"Zn–Co": 3.26, "Zn–Zn": 3.35}, "lowest_mixture_of_other_formulas": [{"formula": "CoAs2O6", "space_group": "P-31m", "share_of_atoms": 0.409, "formation_energy_eV_per_atom": -1.44, "structure_is_from": "the Materials Project"}, {"formula": "Zn3(AsO4)2", "space_group": "P2_1/c", "share_of_atoms": 0.394, "formation_energy_eV_per_atom": -1.62, "structure_is_from": "the Materials Project"}, {"formula": "Co3(AsO4)2", "space_group": "P2_1/c", "share_of_atoms": 0.197, "formation_energy_eV_per_atom": -1.437, "structure_is_from": "the Materials Project"}], "energy_above_that_mixture_meV_per_atom": 17}, "notes_on_the_results": {"notes": ["DFT reaches this structure both by itself and after a learned potential has taken the relaxation's first steps. No distortion of lower symmetry was looked for, except any that an order of spins or orbitals brings, so the crystal may be unstable against one.", "Through its 6 O, Zn shares edges with 1 Zn and 2 Co, and corners with 6 As. Through its 5 O, Co shares edges with 2 Zn, and corners with 5 As. Through its 4 O, As1 shares corners with 3 Zn, 2 Co and 1 As (As–O–As 141°). Through its 4 O, As2 shares corners with 3 Zn, 3 Co and 1 As (As–O–As 141°).", "No other structure of this formula was found to lie lower.", "Occupations of the d shells' natural orbitals, out of 1 for each spin, with U = 2.3 eV on Co: Co, majority 1.00 × 2, 0.99 × 3 and minority 0.99 × 2, 0.12, 0.07, 0.05.", "The electrons with a U may settle in several states, and this is the lowest that a search found in this cell.", "The band gap is indirect, from a point near k = (0.17, 0.49, −0.54) to Γ. The least direct gap lies at Γ. Here k is in the reciprocal axes of the conventional cell."]}, "run_times": {"relaxation_and_ground_state": ["The learned potential PET-OMat, first guess at the structure, which DFT may not use (44 atoms): 15 s on 4 vCPUs (AMD EPYC).", "r²SCAN+U single point, 26 runs (spin-polarised): from 15 s (44 atoms, 20 k-points) to 2.9 min (44 atoms, 72 k-points) on 16 vCPUs (AMD EPYC), summing to 15 min.", "r²SCAN+U single point (44 atoms, 12 k-points, light settings): 16 s on 4 vCPUs (AMD EPYC).", "r²SCAN+U search for the lowest filling of the orbitals, 2 runs (44 atoms, 6 k-points, spin-polarised, light settings): 10 to 17 min each on 16 vCPUs (AMD EPYC).", "r²SCAN+U search for the lowest filling of the orbitals (44 atoms, 6 k-points, spin-polarised, light settings): 2.5 min on 4 vCPUs (AMD EPYC).", "r²SCAN+U relaxation, 2 runs (44 atoms, spin-polarised, 7 steps): 39 s (12 k-points) and 47 s (24 k-points) on 16 vCPUs (AMD EPYC).", "r²SCAN+U single point with band energies, 3 runs (44 atoms, 72 k-points, spin-polarised): from 65 s (bands at 21 k-points) to 2.2 min (bands at 88 k-points) on 16 vCPUs (AMD EPYC), summing to 5.0 min.", "Together these used 13 vCPU-hours."]}}